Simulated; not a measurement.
{"formula": "BaP10", "space_group": "Cmc2_1", "property": "spin–orbit splittings at the band edges", "method": {"name": "r²SCAN with spin–orbit coupling", "program": "dft", "known_error": "In our tests on 11 semiconductors with no atom heavier than tellurium, r²SCAN's split-off energies were typically 5% under the measured ones (in Carrier and Wei, arXiv:cond-mat/0403409), while its gaps are usually too narrow, and its spin splittings have had only one test against measurement (Sakano et al., arXiv:1205.3005)."}, "notes": ["The bands, and so the gap, were made self-consistent with spin–orbit coupling, with no atom moved.", "Coordinates of k are in the reciprocal axes of the conventional cell.", "The remaining notes are on the crystal's structure and ground state.", "The gap in r²SCAN is typically 20 to 30% too narrow, by our tests."], "structure": {"cell": {"a": 6.486, "b": 12.86, "c": 12.123}, "sites": [["Ba", "4a", 0, 0.1869, 0], ["P", "4a", 0, 0.0682, 0.4482], ["P", "4a", 0, 0.0908, 0.726], ["P", "4a", 0, 0.1879, 0.5779], ["P", "4a", 0, 0.39, 0.4005], ["P", "4a", 0, 0.4087, 0.2234], ["P", "4a", 0, 0.4472, 0.9404], ["P", "8b", 0.2453, 0.3747, 0.8409], ["P", "8b", 0.2496, 0.0228, 0.1906]], "relaxed_in": "r²SCAN", "starting_structure": "a calculated one from the Materials Project"}, "values": {"r²SCAN_gap_without_the_coupling_eV": 1.47, "r²SCAN_gap_with_the_coupling_eV": 1.46, "valence_top_at": "near k = (0.06, 0, 0)", "conduction_bottom_at": "near k = (0.32, 0.67, 0)", "valence_spin_splitting_meV": 2, "valence_spin_splitting_coefficient_α_eV_Å": "under 0.05", "conduction_spin_splitting_meV": 3}, "ground_state": {"method": "r²SCAN", "program": "dft", "energy_above_hull_meV_per_atom": 0, "magnetic_order": "none"}, "notes_on_the_results": {"notes": ["Without the coupling, neither edge is a threefold level that lies clear of the other bands, so no split-off energy is given.", "Spins at the valence edge: the band's two branches lie 2.1 meV apart. The edge lies 0.061 Å⁻¹ from Γ, where time reversal makes them meet, and 1.5 meV higher than the band there. Near Γ they have no splitting that is linear in k, or one with a coefficient under 0.05 eV Å.", "Spins at the conduction edge: the band's two branches lie 2.6 meV apart. The edge lies 0.196 Å⁻¹ from the zone-boundary point k = (0.5, 0.5, 0), where time reversal makes them meet, and 48 meV lower than the band there. That is more than the splitting, so the edge has been moved by something else, and no Rashba coefficient describes it."]}, "run_times": {"this_property": ["r²SCAN+SOC single point with band energies (22 atoms, 24 k-points, with a search for the band edges): 6.7 min on 16 vCPUs (AMD EPYC)."]}}